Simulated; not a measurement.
{"formula": "HfO2", "space_group": "Fm-3m", "property": "dielectric response", "method": {"name": "r²SCAN perturbation theory, at 0 K", "program": "dft", "known_error": "In our tests against measurements, in r²SCAN, electronic permittivities under 5, in transition metals' compounds, were typically 10% off (4 crystals), and static ones from 20 to 40 were 16% off (20, mostly measured at room temperature)."}, "notes": ["The indices and the reflectance, at normal incidence, hold well below the gap and above the vibrations, and the polarisability is by Clausius and Mossotti's relation.", "The listed frequencies are harmonic, at Γ and transverse, with each degenerate set given once. Stability away from Γ wasn't calculated.", "The values leave out spin–orbit coupling.", "The remaining notes are on the crystal's structure and ground state.", "The gap in r²SCAN is typically 20 to 30% too narrow, by our tests."], "structure": {"cell": {"a": 5.058}, "sites": [["Hf", "4a", 0, 0, 0], ["O", "8c", 0.25, 0.25, 0.25]], "relaxed_in": "r²SCAN", "starting_structure": "a calculated one from the Materials Project"}, "values": {"static_permittivity": 34.8, "electronic_permittivity": 4.91, "ionic_permittivity": 29.9, "refractive_index": 2.22, "principal_refractive_indices": [2.215, 2.215, 2.215], "birefringence": 0.0, "reflectance_below_the_gap": 0.143, "electronic_polarisability_Å3_per_formula_unit": 4.37, "static_permittivity_tensor": [[34.8, 0, 0], [0, 34.8, 0], [0, 0, 34.8]], "electronic_permittivity_tensor": [[4.91, 0, 0], [0, 4.91, 0], [0, 0, 4.91]], "born_charges_e": [{"site": "Hf", "mean": 5.5}, {"site": "O", "mean": -2.75}], "infrared_active_frequencies_cm-1": [238], "permittivity_that_each_adds": [29.9], "other_optical_frequencies_cm-1": [593], "highest_polar_longitudinal_frequency_cm-1": 634}, "measured": ["Measured on HfO2 (phase not stated): electronic permittivity 4 (from refractive index squared).", "Measured on HfO2 (phase not stated): electronic permittivity 4 (refractive index squared).", "Measured on HfO2 (P21/c): highest zone-centre phonon 773 cm⁻¹ (Raman scattering).", "Measured on HfO2 (phase not stated): refractive index 1.95 (infrared).", "Measured: static permittivity 22 (single crystal, 298 K, stabilized with 15% yttria)."], "ground_state": {"method": "r²SCAN", "program": "dft", "energy_above_hull_meV_per_atom": 81, "magnetic_order": "none"}, "notes_on_the_results": {"notes": ["The ions' part of the static permittivity comes from the vibration at 238 cm⁻¹, whose kinetic energy is 85% O and 15% Hf.", "The lowest optical vibration's kinetic energy is 85% O and 15% Hf, and the highest one's 100% O.", "The structure's symmetry forbids piezoelectricity.", "The remaining notes are on the crystal's structure and ground state.", "The crystal lies 81 meV per atom above another structure of this formula, a measured one (COD 1528988) in space group P2_1/c."]}, "run_times": {"this_property": ["r²SCAN DFPT Γ-point phonons, permittivity and Born charges with their ground state (3 atoms, 7×7×7 k-mesh, 7×7×7 k-mesh for the density and further k-points of its own for the field's response): 9 s on 4 vCPUs (AMD EPYC)."]}}